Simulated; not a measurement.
{"formula": "Ba2LaWO6", "space_group": "P2_1/c", "property": "Bader charges", "method": {"name": "r²SCAN+U (U = 3 eV on W), with Bader's analysis of the density", "program": "our DFT code", "known_error": "In our tests on over 100 crystals, our DFT code's and VASP's mean charges of an element differed by 0.01 e in the median, and by about 0.3 e at most, in perchlorates, where our DFT code's match a calculation with all the electrons."}, "notes": ["A Bader charge is not an oxidation state: in a salt it's usually smaller, and in an alloy it also counts how the atoms share the space.", "Our own script averages the atoms' charges, and gives any maximum of the density on a bond between two like atoms of a non-metal or metalloid to those atoms.", "The values leave out spin–orbit coupling.", "The remaining notes are on the crystal's structure and ground state.", "The gap in r²SCAN+U may be too narrow, but a U on Mo or W can also open a gap in a crystal that is really a metal.", "The magnetic orders were compared without spin–orbit coupling, which is strong on W, and can change which is lowest.", "r²SCAN+U can choose the wrong magnetic order, or give one to a crystal that really has none.", "A U can give moments to a compound with one d electron that really has none, as it does the metal SrVO₃, and VO₂, whose ions really pair."], "caution": "The crystal's structure or ground state is in some doubt; see the notes after the results.", "values": {"mean_charges_e": {"Ba": 1.58, "La": 2.08, "W": 2.87, "O": -1.35}, "mean_basin_volumes_Å3": {"Ba": 23.6, "La": 17.7, "W": 9.6, "O": 14.3}}, "structure": {"cell": {"a": 6.111, "b": 6.064, "c": 10.619, "beta": 125.26}, "sites": [["Ba", "4e", 0.2509, 0.0166, 0.7491], ["La", "2a", 0, 0, 0], ["W", "2d", 0.5, 0, 0.5], ["O", "4e", 0.2131, 0.0078, 0.2703], ["O", "4e", 0.274, 0.7042, 0.0306], ["O", "4e", 0.3369, 0.2481, 0.5302]], "relaxed_in": "r²SCAN+U (U = 3 eV on W)", "starting_structure": "a calculated one from the Alexandria database"}, "ground_state": {"method": "r²SCAN+U", "program": "our DFT code", "energy_above_hull_meV_per_atom": 32, "magnetic_order": "ferromagnetic", "kind_of_order_is_decided_in_this_method": false}, "notes_on_the_results": {"notes": ["The remaining notes are on the crystal's structure and ground state.", "The lowest calculated mixture of competing phases rests on the fitted energy of W, with which that metal's compounds are usually off by 0.1 eV for each of its atoms, and seldom by over 0.3. Alloys and other metal-rich compounds of W are left out in r²SCAN+U, and one of them might lower the mixture.", "The magnetic order is undecided, since the lowest states are too close to rank with confidence.", "The gap depends on the order: in r²SCAN+U and on the same k-points, another state, with opposed spins and no net moment, has a gap that is 0.21 eV wider."]}, "run_times": {"this_property": ["Our DFT code, r²SCAN+U single point with Bader charges (20 atoms, 108 k-points, spin-polarised): 73 s on 16 vCPUs (Intel Xeon)."]}}